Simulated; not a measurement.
{"formula": "La3Al4Ge4", "space_group": "C2/m", "property": "orbital make-up of the electronic states", "method": {"name": "r²SCAN, with Löwdin's projections of the states", "program": "our DFT code", "known_error": "In our tests on 61 crystals, our DFT code and VASP agreed within 0.05 eV on a centre and 1 point on a share nine times in ten, but another choice of orbitals often changes a share by 10 to 60% of itself, and typically moves a centre by 0.1 eV, or by 0.3 for an early metal's d and 0.7 for a metal's p."}, "notes": ["Our DFT code projects the states on free atoms' orbitals, made orthogonal by Löwdin's method, and our own script averages over energy, so counts and shares are approximate.", "A shell's centre is the mean energy of the middle 80% of its filled states, over all its element's atoms, and its marks are the means around their 10% and 90% points. Its count includes its share of the bonds, so a formally empty shell has one too.", "Energies are from the Fermi level, and states are counted down to −12 eV, or −17 for La 5d, Al 3p, Ge 4s and Ge 4p. A shell may have gaps between its marks, so its centre is a mean and needn't be a level. Weight in a distant band can pull a mark far out, and the centre too.", "Densities of states are of both spins, and are converged to about 5%, except beside narrow peaks and in dips. Those at the Fermi level are averaged over about 0.1 eV, so beside a steep edge they take in its tail.", "The rest of the states lies in shells that aren't named, such as most elements' outer s, or in no orbital, as between the atoms. Most metals' empty p shells aren't projected on, so their neighbours' counts and shares take in part of that weight.", "The d shell of La is wide enough to take in part of the neighbours' states, so its weight in the filled states and at the Fermi level can be too high.", "The f shell of La is empty in the free atom, so its count is mixed in from other states, and its weight in the filled states and at the Fermi level depends much on the projection."], "structure": {"cell": {"a": 26.909, "b": 4.246, "c": 4.365, "beta": 94.25}, "sites": [["La", "2a", 0, 0, 0], ["La", "4i", 0.3587, 0, 0.934], ["Al", "4i", 0.0938, 0, 0.5335], ["Al", "4i", 0.2482, 0, 0.1926], ["Ge", "4i", 0.1868, 0, 0.614], ["Ge", "4i", 0.4531, 0, 0.4727]], "relaxed_in": "r²SCAN", "starting_structure": "a calculated one from the Alexandria database"}, "values": {"filled_shells": {"La 5d": {"electrons_per_atom": 2.3, "centre_eV": -2.22, "lower_mark_eV": -7.3, "upper_mark_eV": -0.4}, "La 4f": {"electrons_per_atom": 0.2, "centre_eV": -1.66, "lower_mark_eV": -5.3, "upper_mark_eV": -0.2}, "Al 3p": {"electrons_per_atom": 1.9, "centre_eV": -3.69, "lower_mark_eV": -9.5, "upper_mark_eV": -0.8}, "Ge 4s": {"electrons_per_atom": 1.3, "centre_eV": -9.08, "lower_mark_eV": -10.6, "upper_mark_eV": -3.8}, "Ge 4p": {"electrons_per_atom": 2.9, "centre_eV": -3.25, "lower_mark_eV": -6.3, "upper_mark_eV": -1.2}}, "states_at_the_fermi_level_per_eV_per_atom": 0.31, "mean_states_per_eV_per_atom_in_ranges_from_the_fermi_level": {"−1.5 to 0 eV": 0.45, "−0.3 to 0 eV": 0.36, "0 to 0.3 eV": 0.37, "0 to 1.5 eV": 0.55}, "shares_at_the_fermi_level_percent": {"La 5d": 39, "Al 3p": 20, "Ge 4p": 19, "La 4f": 7, "Ge 4s": 4, "the rest": 10}, "states_at_the_fermi_level_per_eV_per_atom_of_its_element": {"La 5d": 0.44, "La 4f": 0.081, "Al 3p": 0.17, "Ge 4s": 0.036, "Ge 4p": 0.16}}, "ground_state": {"method": "r²SCAN", "program": "our DFT code", "energy_above_hull_meV_per_atom": 99, "magnetic_order": "none"}, "notes_on_the_results": {"notes": ["Within 1.5 eV of the Fermi level the density of states, per eV and atom and averaged over about 0.1 eV, is highest (0.80) at the upper end of that range. Within 1.5 eV of the Fermi level it is lowest (0.30) at +0.05 eV."]}, "run_times": {"this_property": ["Our DFT code, r²SCAN single point with density of states (11 atoms, 648 k-points, 3,840-point k-mesh for the density of states): 96 s on 16 vCPUs (AMD EPYC)."]}}